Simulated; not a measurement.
{"formula": "Tl3La3NpS8", "space_group": "R-3m", "property": "effective masses", "method": {"name": "r²SCAN+rVV10 without spin–orbit coupling or phonons, as the bare bands' conductivity masses, averaged over each edge's carriers at 300 K", "program": "The DFT code and BoltzTraP2 26.3.1", "known_error": "We have no test on magnets or on bands as narrow as its electrons', whose masses depend strongly on the functional, and whose real carriers often hop as small polarons."}, "notes": ["A carrier's mass is the harmonic mean over directions.", "The distance to the next band is the least at one k-point, among the states within 0.1 eV of the edge.", "The masses are averaged over magnetic domains.", "The moments are held in their order, which a real crystal may have lost at 300 K. Another order, even of nearly the same energy, can halve or double a heavy mass.", "Values are capped at 50 mₑ. A heavier mass is only rough, and the interpolation's noise can make it far too light.", "In reality an actinide's 5f bands are much changed by spin–orbit coupling and by correlation, which are left out, so the figures for any edge that is made of them are only a rough guide.", "The remaining notes are on the crystal's structure and ground state.", "A partly filled 5f shell has several states in r²SCAN, and a calculation can end in one that is up to 0.1 eV per atom above the lowest, with another gap and another ranking of the magnetic orders.", "The ground state's moments on neptunium are the spins alone, without the orbital moments that spin–orbit coupling brings. The real moments on neptunium, and their order, may be quite different, or they may vanish.", "r²SCAN puts the filled 5f levels of neptunium too high and the empty ones too low, so the real gap may be much wider than r²SCAN's.", "With spin–orbit coupling a gap in r²SCAN+rVV10 is usually too narrow, so it needn't be nearer the real one than the gap without.", "r²SCAN+rVV10 can choose the wrong magnetic order, or give one to a crystal that really has none."], "caution": "The crystal's structure or ground state is in some doubt; see the notes after the results.", "values": {"electron_mass_mₑ": 5.3, "electron_masses_by_direction_mₑ": {"in the ab plane": 3.6, "along c": "over 50"}, "electron_density_of_states_mass_mₑ": 8.1, "effective_density_of_conduction_states_at_300_K_per_cm3": 5.8e+20, "distance_to_the_next_conduction_band_of_its_spin_eV": 0.0, "hole_mass_mₑ": 0.88, "hole_masses_by_direction_mₑ": {"in the ab plane": 1.1, "along c": 0.59}, "hole_density_of_states_mass_mₑ": 1.6, "effective_density_of_valence_states_at_300_K_per_cm3": 4.9e+19, "distance_to_the_next_valence_band_of_its_spin_eV": 0.0}, "structure": {"cell": {"a": 8.42, "c": 22.11}, "sites": [["Tl", "9d", 0.5, 0, 0.5], ["La", "9e", 0.5, 0, 0], ["Np", "3a", 0, 0, 0], ["S", "6c", 0, 0, 0.2641], ["S", "18h", 0.1568, 0.8432, 0.0662]], "relaxed_in": "r²SCAN+rVV10", "starting_structure": "a calculated one from the Alexandria database"}, "ground_state": {"method": "r²SCAN+rVV10", "program": "dft", "energy_above_hull_meV_per_atom": 64, "magnetic_order": "antiferromagnetic", "kind_of_order_is_decided_in_this_method": false}, "notes_on_the_results": {"notes": ["Electrons: 3.57 mₑ in the ab plane and over 230 along c, with a harmonic mean of 5.31. Their density-of-states mass, with all bands and valleys, is 8.10 mₑ. At the edge's own wavevector, the next band of its spin lies 0.10 eV higher. Among the states within 0.1 eV of the edge, that vertical distance falls to zero.", "Two bands of one spin meet at the valence top, to within 5 meV.", "The magnetic cell is twice as large as the crystal's primitive cell. That folds the bands, so the next band can be the same one, brought from another wavevector.", "The remaining notes are on the crystal's structure and ground state.", "The magnetic order is undecided, since the lowest states are too close to rank with confidence.", "The ground state's band edges weren't searched for again with spin–orbit coupling, so its gap with that may be too wide."]}, "run_times": {"this_property": ["r²SCAN+rVV10 single point with band energies, 6 runs (30 atoms, 64 k-points, spin-polarised): from 95 s (bands at 21 k-points) to 11 min (bands at 320 k-points) on 16 vCPUs, summing to 31 min.", "BoltzTraP2, band interpolation and Boltzmann transport (30 atoms, 18 bands, 660 irreducible k-points): 10 s on 4 vCPUs (AMD EPYC).", "Together these used 8.2 vCPU-hours."]}}